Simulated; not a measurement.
{"formula": "Ba2(NO3)(OH)3", "space_group": "P-62m", "property": "Seebeck coefficient against doping and temperature", "of": {"carriers": "holes"}, "method": {"name": "Boltzmann equation at a constant relaxation time, on HSE06's bands with spin–orbit coupling, as our own script fitted them to its levels and r²SCAN's", "program": "The DFT code and BoltzTraP2 26.3.1", "known_error": "In our only tests with gaps over 1 eV in r²SCAN, on three oxides and TiCoSb, whose gaps reach 2.2 eV, it fell short of all 14 measured coefficients, typically by a third."}, "notes": ["BoltzTraP2 interpolated the bands from 52 k-points that symmetry leaves distinct, and misses further points near the edges by about 1 meV.", "Each mass is that of one parabolic band with as many holes and the same conductivity or Seebeck coefficient.", "The values without an axis are for grains of all orientations side by side.", "While one sign of carrier conducts, the coefficient depends on how the relaxation time changes with energy, and not on its length. The second set of values has scattering in proportion to the density of states, which in doped crystals missed measurements by more, nearly always falling short, and sometimes had the wrong sign.", "Doping only moves the Fermi level in the static crystal's bands, which is crude at 10²¹ per cm³. Phonon drag and polarons are left out, and whether the crystal can be so doped or so heated isn't calculated.", "The remaining notes are on the crystal's structure and ground state.", "The gap in r²SCAN is typically 20 to 30% too narrow, by our tests."], "caution": "Some of these results are doubtful; see the notes after them.", "structure": {"cell": {"a": 6.94, "c": 3.809}, "sites": [["Ba", "2c", "1/3", "2/3", 0], ["N", "1a", 0, 0, 0], ["H", "3g", 0.3092, 0, 0.5], ["O", "3f", 0.8194, 0, 0], ["O", "3g", 0.4484, 0, 0.5]], "relaxed_in": "r²SCAN", "starting_structure": "a measured one from the Crystallography Open Database"}, "values": {"net_doping_per_cm3": [1e+18, 1e+19, 1e+20, 1e+21], "seebeck_coefficient_microvolt_per_K": {"300 K": [568, 372, 196, 105], "600 K": [734, 536, 344, 185], "900 K": [816, 618, 422, 237]}, "seebeck_coefficient_with_scattering_by_density_of_states_microvolt_per_K": {"300 K": [485, 289, 106, -13], "600 K": [608, 410, 217, 54], "900 K": [694, 496, 300, 120]}, "seebeck_coefficient_by_axis_microvolt_per_K": {"a": {"300 K": [568, 372, 196, 99], "600 K": [726, 529, 336, 175], "900 K": [807, 609, 412, 228]}, "c": {"300 K": [567, 371, 196, 110], "600 K": [740, 542, 350, 193], "900 K": [823, 625, 428, 243]}}, "conductivity_over_relaxation_time_1e18_per_ohm_m_s": {"300 K": [0.018, 0.18, 1.6, 11], "600 K": [0.011, 0.11, 1.0, 8.1], "900 K": [0.0072, 0.071, 0.7, 6.3]}, "conductivity_over_relaxation_time_by_axis_1e18_per_ohm_m_s": {"a": {"300 K": [0.012, 0.12, 1.1, 7.5], "600 K": [0.0071, 0.07, 0.68, 5.3], "900 K": [0.0046, 0.046, 0.45, 4.0]}, "c": {"300 K": [0.029, 0.29, 2.7, 18], "600 K": [0.018, 0.17, 1.7, 14], "900 K": [0.012, 0.12, 1.2, 11]}}, "fermi_level_below_the_valence_band_top_eV": {"300 K": [-0.1, -0.04, 0.03, 0.13], "600 K": [-0.29, -0.18, -0.05, 0.08], "900 K": [-0.53, -0.35, -0.17, 0.02]}, "conductivity_mass_in_electron_masses": {"300 K": [1.6, 1.6, 1.7, 2.6], "600 K": [2.7, 2.7, 2.8, 3.5], "900 K": [3.9, 3.9, 4.0, 4.5]}, "seebeck_mass_in_electron_masses": {"300 K": [1.8, 1.8, 2.0, 3.8], "600 K": [3.2, 3.2, 3.4, 4.2], "900 K": [4.1, 4.1, 4.1, 4.4]}, "highest_power_factor_over_relaxation_time_1e10_W_per_m_K2_s": {"300 K": 12, "600 K": 28, "900 K": 35}, "doping_at_that_power_factor_per_cm3": {"300 K": 1e+21, "600 K": 1e+21, "900 K": 1e+21}, "seebeck_coefficient_at_that_power_factor_microvolt_per_K": {"300 K": 105, "600 K": 185, "900 K": 237}, "gap_of_these_bands_eV": 4.54}, "ground_state": {"method": "r²SCAN", "program": "dft", "energy_above_hull_meV_per_atom": 0, "magnetic_order": "none"}, "notes_on_the_results": {"notes": ["The bands are r²SCAN's, corrected by a fit to HSE06's own levels at 48 k-points. Near the edges the fit misses a point that is left out of it by about 2 meV, on average.", "The bands have a gap of 4.54 eV, against a gap of 3.21 eV in r²SCAN with spin–orbit coupling.", "Within 0.3 eV of their top, the valence bands have maxima at A (one valley), at Γ (one valley, 0.08 eV lower), at Γ (one valley, 0.23 eV lower) and at a point near k = (0.33, 0.33, 0.26) (2 valleys, in one spin–orbit branch, 0.28 eV lower). Here k is in the reciprocal axes of the conventional cell. Valleys with a barrier of under 15 meV between them count as one. Where the coupling parts the spins, a valley that is named for a point may lie beside it.", "The highest power factor is sought among the dopings of 10¹⁷ to 10²¹ per cm³ that give the coefficient the carriers' own sign, and leave the Fermi level within 0.5 eV of the gap. At 300, 600 and 900 K it is still rising at one of those limits."]}, "run_times": {"this_property": ["r²SCAN+SOC single point with band energies, 3 runs (12 atoms, 96 k-points): from 9 s (bands at 9 k-points) to 13 s (bands at 44 k-points) on 16 vCPUs (AMD EPYC), summing to 34 s.", "Gaussian-process model of a hybrid's correction to the bands, 3 runs: 2 s each on 4 vCPUs (Intel Xeon), summing to 6 s.", "HSE06+SOC single point with band energies, 2 runs (12 atoms, 45 k-points, light settings): 80 s (bands at 22 k-points) and 2.1 min (bands at 17 k-points) on 16 vCPUs (AMD EPYC).", "BoltzTraP2, band interpolation and Boltzmann transport (12 atoms, 16 bands, 52 irreducible k-points): 7 s on 4 vCPUs (Intel Xeon).", "BoltzTraP2, band interpolation and search for valleys (12 atoms, 16 bands, 52 irreducible k-points): 2 s on 4 vCPUs (Intel Xeon).", "Together these used 65 vCPU-minutes."]}}